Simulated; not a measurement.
{"series": "Ions by the loss of NH2 from GaMe₃₋ₙ(NH2)ₙ, in the gas", "what_changes": "the number of Me ligands that NH2 replaces, n", "about": "These values are gathered from the members' own records, and the series may have further members that aren't given here. A pair of members is compared in the methods that have both. The methods disagree on it if two put it in opposite orders, each by more than any stated margin, and it's otherwise too close to tell if one is within that margin. Signs are counted likewise. A percentage is null where the mean size is within the margin. Agreement between methods doesn't show that they're right.", "quantities": [{"quantity": "the threshold at 0 K of dissociative attachment, with the electron on what is lost, in eV", "methods_and_checks": ["A threshold is the least energy that an electron has to bring for the parts at rest, with no barrier or resonance calculated, and a negative one means that the step gives out energy. Single points in PySCF, in a triple-zeta basis with diffuse functions (quadruple zeta for CCSD(T)), on ωB97X-D3(BJ) structures, with a shared spin–orbit shift and, unless the value is vertical, zero-point energy. A member may never have been made. Each ion has the lowest form that any start reached. Other isomers weren't searched for, and may lie lower. Thresholds of attachment aren't checked against measurements."], "members": [{"member": "e⁻ + GaMe2(NH2) → GaMe2 + NH2⁻", "ωB97M-V": 3.31, "PBE0-D3(BJ)": 3.31, "r²SCAN-D4": 3.25, "B2GP-PLYP-D3(BJ)": 3.34, "CCSD(T)": 3.34}, {"member": "e⁻ + GaMe(NH2)2 → GaMe(NH2) + NH2⁻", "ωB97M-V": 3.21, "PBE0-D3(BJ)": 3.2, "r²SCAN-D4": 3.12, "B2GP-PLYP-D3(BJ)": 3.23, "CCSD(T)": 3.22}, {"member": "e⁻ + Ga(NH2)3 → Ga(NH2)2 + NH2⁻", "ωB97M-V": 3.15, "PBE0-D3(BJ)": 3.14, "r²SCAN-D4": 3.03, "B2GP-PLYP-D3(BJ)": 3.17, "CCSD(T)": 3.16}], "agreement": {"margin": 0.05, "all methods": {"on_each_member's_sign": {"agree": 3, "disagree": 0}, "on_each_pair's_order": {"agree": 3, "disagree": 0}}, "PBE0-D3(BJ) against ωB97M-V": {"on_each_member's_sign": {"agree": 3, "disagree": 0}, "on_each_pair's_order": {"agree": 3, "disagree": 0}, "mean_difference": -0.00667, "mean_absolute_difference_as_percent_of_the_mean_size": 0.2, "mean_absolute_difference_in_changes_between_members_as_percent_of_their_mean_size": 6.2}, "r²SCAN-D4 against ωB97M-V": {"on_each_member's_sign": {"agree": 3, "disagree": 0}, "on_each_pair's_order": {"agree": 3, "disagree": 0}, "mean_difference": -0.09, "mean_absolute_difference_as_percent_of_the_mean_size": 2.8, "mean_absolute_difference_in_changes_between_members_as_percent_of_their_mean_size": 37.5}, "B2GP-PLYP-D3(BJ) against ωB97M-V": {"on_each_member's_sign": {"agree": 3, "disagree": 0}, "on_each_pair's_order": {"agree": 3, "disagree": 0}, "mean_difference": 0.0233, "mean_absolute_difference_as_percent_of_the_mean_size": 0.7, "mean_absolute_difference_in_changes_between_members_as_percent_of_their_mean_size": 6.2}, "CCSD(T) against ωB97M-V": {"on_each_member's_sign": {"agree": 3, "disagree": 0}, "on_each_pair's_order": {"agree": 3, "disagree": 0}, "mean_difference": 0.0167, "mean_absolute_difference_as_percent_of_the_mean_size": 0.5, "mean_absolute_difference_in_changes_between_members_as_percent_of_their_mean_size": 12.5}}}, {"quantity": "the threshold at 0 K of dissociative ionisation, in eV", "methods_and_checks": ["A threshold is the least energy that an electron has to bring for the parts at rest, with no barrier or resonance calculated, and a negative one means that the step gives out energy. Single points in PySCF, in a triple-zeta basis with diffuse functions (quadruple zeta for CCSD(T)), on ωB97X-D3(BJ) structures, with a shared spin–orbit shift and, unless the value is vertical, zero-point energy. A member may never have been made. Each ion has the lowest form that any start reached. Other isomers weren't searched for, and may lie lower. The check that follows covers only the members that are marked as within it. On 16 measured thresholds of dissociative ionisation (of halomethanes, three hydrides and three carbonyls), ωB97M-V is off by a mean of 0.25 eV (2.1%), which passes the limit of 3% that was set beforehand, as do its trends."], "members": [{"member": "e⁻ + GaMe2(NH2) → GaMe2⁺ + NH2 + 2 e⁻", "ωB97M-V": 9.86, "PBE0-D3(BJ)": 9.76, "r²SCAN-D4": 9.78, "B2GP-PLYP-D3(BJ)": 9.86, "CCSD(T)": 10.02}, {"member": "e⁻ + GaMe(NH2)2 → GaMe(NH2)⁺ + NH2 + 2 e⁻", "ωB97M-V": 10.11, "PBE0-D3(BJ)": 10.01, "r²SCAN-D4": 10.02, "B2GP-PLYP-D3(BJ)": 10.11, "CCSD(T)": 10.26}, {"member": "e⁻ + Ga(NH2)3 → Ga(NH2)2⁺ + NH2 + 2 e⁻", "ωB97M-V": 10.4, "PBE0-D3(BJ)": 10.3, "r²SCAN-D4": 10.31, "B2GP-PLYP-D3(BJ)": 10.4, "CCSD(T)": 10.53}], "agreement": {"margin": 0.05, "all methods": {"on_each_member's_sign": {"agree": 3, "disagree": 0}, "on_each_pair's_order": {"agree": 3, "disagree": 0}}, "PBE0-D3(BJ) against ωB97M-V": {"on_each_member's_sign": {"agree": 3, "disagree": 0}, "on_each_pair's_order": {"agree": 3, "disagree": 0}, "mean_difference": -0.1, "mean_absolute_difference_as_percent_of_the_mean_size": 1.0, "mean_absolute_difference_in_changes_between_members_as_percent_of_their_mean_size": 0.0}, "r²SCAN-D4 against ωB97M-V": {"on_each_member's_sign": {"agree": 3, "disagree": 0}, "on_each_pair's_order": {"agree": 3, "disagree": 0}, "mean_difference": -0.0867, "mean_absolute_difference_as_percent_of_the_mean_size": 0.9, "mean_absolute_difference_in_changes_between_members_as_percent_of_their_mean_size": 1.9}, "B2GP-PLYP-D3(BJ) against ωB97M-V": {"on_each_member's_sign": {"agree": 3, "disagree": 0}, "on_each_pair's_order": {"agree": 3, "disagree": 0}, "mean_difference": 0.0, "mean_absolute_difference_as_percent_of_the_mean_size": 0.0, "mean_absolute_difference_in_changes_between_members_as_percent_of_their_mean_size": 0.0}, "CCSD(T) against ωB97M-V": {"on_each_member's_sign": {"agree": 3, "disagree": 0}, "on_each_pair's_order": {"agree": 3, "disagree": 0}, "mean_difference": 0.147, "mean_absolute_difference_as_percent_of_the_mean_size": 1.4, "mean_absolute_difference_in_changes_between_members_as_percent_of_their_mean_size": 5.6}}}, {"quantity": "the threshold at 0 K of dissociative attachment, with the electron on what remains, in eV", "methods_and_checks": ["A threshold is the least energy that an electron has to bring for the parts at rest, with no barrier or resonance calculated, and a negative one means that the step gives out energy. Single points in PySCF, in a triple-zeta basis with diffuse functions (quadruple zeta for CCSD(T)), on ωB97X-D3(BJ) structures, with a shared spin–orbit shift and, unless the value is vertical, zero-point energy. A member may never have been made. Each ion has the lowest form that any start reached. Other isomers weren't searched for, and may lie lower. Thresholds of attachment aren't checked against measurements."], "members": [{"member": "e⁻ + GaMe2(NH2) → GaMe2⁻ + NH2", "ωB97M-V": 3.0, "PBE0-D3(BJ)": 2.97, "r²SCAN-D4": 2.89, "B2GP-PLYP-D3(BJ)": 3.05, "CCSD(T)": 3.01}, {"member": "e⁻ + GaMe(NH2)2 → GaMe(NH2)⁻ + NH2", "ωB97M-V": 2.7, "PBE0-D3(BJ)": 2.68, "r²SCAN-D4": 2.57, "B2GP-PLYP-D3(BJ)": 2.76, "CCSD(T)": 2.73}, {"member": "e⁻ + Ga(NH2)3 → Ga(NH2)2⁻ + NH2", "ωB97M-V": 2.35, "PBE0-D3(BJ)": 2.33, "r²SCAN-D4": 2.21, "B2GP-PLYP-D3(BJ)": 2.4, "CCSD(T)": 2.39}], "agreement": {"margin": 0.05, "all methods": {"on_each_member's_sign": {"agree": 3, "disagree": 0}, "on_each_pair's_order": {"agree": 3, "disagree": 0}}, "PBE0-D3(BJ) against ωB97M-V": {"on_each_member's_sign": {"agree": 3, "disagree": 0}, "on_each_pair's_order": {"agree": 3, "disagree": 0}, "mean_difference": -0.0233, "mean_absolute_difference_as_percent_of_the_mean_size": 0.9, "mean_absolute_difference_in_changes_between_members_as_percent_of_their_mean_size": 1.5}, "r²SCAN-D4 against ωB97M-V": {"on_each_member's_sign": {"agree": 3, "disagree": 0}, "on_each_pair's_order": {"agree": 3, "disagree": 0}, "mean_difference": -0.127, "mean_absolute_difference_as_percent_of_the_mean_size": 4.7, "mean_absolute_difference_in_changes_between_members_as_percent_of_their_mean_size": 4.6}, "B2GP-PLYP-D3(BJ) against ωB97M-V": {"on_each_member's_sign": {"agree": 3, "disagree": 0}, "on_each_pair's_order": {"agree": 3, "disagree": 0}, "mean_difference": 0.0533, "mean_absolute_difference_as_percent_of_the_mean_size": 2.0, "mean_absolute_difference_in_changes_between_members_as_percent_of_their_mean_size": 1.5}, "CCSD(T) against ωB97M-V": {"on_each_member's_sign": {"agree": 3, "disagree": 0}, "on_each_pair's_order": {"agree": 3, "disagree": 0}, "mean_difference": 0.0267, "mean_absolute_difference_as_percent_of_the_mean_size": 1.0, "mean_absolute_difference_in_changes_between_members_as_percent_of_their_mean_size": 4.6}}}]}